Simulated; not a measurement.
{"formula": "Zr4NbNi4P4", "space_group": "I4/m", "property": "optical response and colour of a metal", "method": {"name": "r²SCAN", "program": "dft", "known_error": "In our tests on 21 metals, its reflectance near 633 nm missed the measured one by 4 percentage points in the median, but by 19 to 28 in copper, TiN and AuAl₂, and in an earlier test by 38 in VN."}, "notes": ["The spectrum is that of independent particles, without local fields or spin–orbit coupling. The free electrons' damping isn't calculated, but taken as 0.1 eV. The transitions between bands are smeared by 0.1 eV, and their lifetimes, which would smooth peaks and dips, are left out.", "A reflectance is a flat surface's at normal incidence, and the colour is that of its mirror reflection in daylight. They and ε are means over polarisations. The film is free-standing and has that mean ε, and the sunlight is AM1.5G. The sphere is far smaller than the wavelength, and a value for a range is a mean over photon energy.", "The lowest plasmon is taken as the first energy at which ε₁ rises through zero with an ε₂ under 2, or under 5 if that zero is sharp. The strongest peak of energy loss can lie far higher. Over 8 eV ε₁ often grazes zero, so the plasmon can be many eV wide, and another zero could have counted. Its energy hasn't been tested against measurement."], "values": {"unscreened_plasma_energy_of_free_electrons_eV": 2.74, "least_unscreened_plasma_energy_over_polarisations_eV": 2.53, "polarisation_of_plasmon_and_onset": "along c", "lowest_plasmon_eV": 19.93, "interband_onset_eV": null, "reflectance_percent": {"450 nm": 44, "550 nm": 44, "633 nm": 50, "650 nm": 51}, "permittivity_at_633_nm": {"ε1": 2.2, "ε2": 18}, "interband_ε2": {"0.5 eV": 47, "0.75 eV": 39, "1 eV": 30, "1.25 eV": 26, "1.5 eV": 23, "2 eV": 17, "3 eV": 14, "5 eV": 11}, "colour_CIELAB": {"L*": 73, "a*": 3, "b*": 2, "C*": 3}, "sunlight_absorbed_by_an_opaque_piece_percent": 48, "daylight_through_a_10_nm_film_percent": 29, "width_of_hyperbolic_range_eV": 0.0, "absorption_of_a_small_sphere_in_water_um2_per_um3": {"400 to 700 nm": 13, "700 to 1350 nm": 5.3}, "mean_interband_ε2_from_800_to_2500_nm": 32}, "structure": {"cell": {"a": 10.179, "c": 3.636}, "sites": [["Zr", "8h", 0.3011, 0.3717, 0], ["Nb", "2a", 0, 0, 0], ["Ni", "8h", 0.1083, 0.5799, 0], ["P", "8h", 0.0559, 0.2617, 0]], "relaxed_in": "r²SCAN", "starting_structure": "a calculated one, made by putting other elements into a structure from the Materials Project or the Crystallography Open Database and relaxing it with the learned potential PET-OMat"}, "ground_state": {"method": "r²SCAN", "program": "dft", "energy_above_hull_meV_per_atom": 42, "magnetic_order": "none"}, "notes_on_the_results": {"notes": ["The free electrons' plasma energy is 2.74 eV (2.5 across c and 3.1 along c). The plasmon is given for light polarised along c, where the crystal conducts best. That polarisation's ε₁ first rises through zero at 0.69 eV, but with an ε₂ of 30 that is too damped to count as a plasmon. The lowest zero that is sharp, or has little loss, is the plasmon at 19.93 eV.", "For light polarised along c, the ε₂ of the transitions between bands is already over 1 at 0.3 eV, the lowest energy that is looked at, so no onset is given. A clear window, in which it stays under 1 just above the plasmon, is looked for only where the plasmon lies under 5 eV.", "The absorption of a small sphere of it in water has no strong, clear peak between 0.5 and 5 eV, but rises to 42 μm² per μm³ by 5 eV. The sphere's plasmon needs ε₁ near −3.5 and a small ε₂.", "From 0.69 eV to 0.94 eV, ε₁ is negative for one polarisation and positive for another, and that is the widest of several such stretches. But to count as hyperbolic it has to be larger in size than ε₂ in both, and no such range is 0.05 eV wide. Within that stretch it comes nearest at 0.76 eV, where ε is −1.2 + 45i across c and 3.2 + 29i along c."]}, "run_times": {"this_property": ["r²SCAN single point with independent-particle optics (13 atoms, 324 k-points, 162-point k-mesh for the optics, 181 bands, k·p interpolation between the k-points): 94 s on 4 vCPUs (AMD EPYC)."]}}